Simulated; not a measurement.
{"formula": "Al2O3", "space_group": "R-3c", "property": "core-level shift in X-ray photoemission", "of": {"line": "O 1s", "reference": "IrO₂, in space group 136"}, "method": {"name": "r²SCAN without spin–orbit coupling, with a core electron taken out of one atom in a supercell of 80 atoms, and the valence electrons relaxed (ΔSCF). Our own script subtracts the reference crystal's result", "program": "VASP 6.6.1, with our DFT code and pydefect 0.10.1 for a charged supercell's images", "known_error": "In our tests on 16 lines of oxides with a gap, 11 shifts were 0.4 to 1.5 eV above the measured ones, by 1.1 on average, and the others, which were Ti's and those of the narrow-gap Bi₂O₂Se, were up to 0.8 below them."}, "notes": ["The hole leaves the supercell charged. The screening part includes a correction of +0.77 eV for its periodic images, with the electrons' permittivity of 3.0 to 3.1 that our DFT code gives in r²SCAN.", "Counted from the valence band's top, as the known error's measurements of such crystals are too, a shift tells as much of that top as of the atom's charge. Counted from the Fermi level, as most spectra are, the line would lie higher by up to that top's real distance from the conduction band. The top is r²SCAN's, whose error differs between kinds of state, so a small shift between two crystals with unlike tops may be the functional's.", "A positive shift is a higher binding energy than the reference's. The initial-state part is from the level's depth in the ground state, and the screening part is positive where the hole is screened less well than in the reference. Satellites, vibrations and surfaces are left out.", "The level's depth is from the crystal's own cell, and the screening part from two runs of the supercell with the same settings, with the hole and without. There the hole's atom is a species of its own, and the others may have softer PAW files.", "The reference was calculated at its measured structure.", "The remaining notes are on the crystal's structure and ground state.", "The gap in r²SCAN is typically 20 to 30% too narrow, by our tests."], "structure": {"cell": {"a": 4.759, "c": 12.995}, "sites": [["Al", "12c", 0, 0, 0.1481], ["O", "18e", 0.3064, 0, 0.25]], "relaxed_in": "r²SCAN", "starting_structure": "a measured one from the Crystallography Open Database"}, "values": {"binding_energy_from_the_valence_band_top_eV": 528.72, "binding_energy_shift_eV": -1.28, "initial_state_part_eV": -4.09, "screening_part_eV": 2.8, "counted_from": "the valence band's top", "reference_counted_from": "the Fermi level"}, "ground_state": {"method": "r²SCAN", "program": "our DFT code", "energy_above_hull_meV_per_atom": 0, "magnetic_order": "none"}, "run_times": {"this_property": ["Our DFT code, r²SCAN DFPT permittivity and Born charges with their ground state (10 atoms, 100 k-points, 100-point k-mesh for the density and further k-points of its own for the field's response): 8 s on 4 vCPUs (AMD EPYC).", "pydefect, image-charge correction: 2 s on 4 vCPUs (AMD EPYC).", "Its runs, timed or not, include those on its reference."]}}